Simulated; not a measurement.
{"material": "amorphous Sn₀.₈Zr₀.₂O₂ on 4H-SiC", "family": "amorphous insulators on GaN and silicon carbide", "design": {"channel": "4H-SiC", "host": "Sn", "guest": "Zr", "share": 0.2, "nitrogen": 0}, "what": "one periodic stack of amorphous Sn₀.₈Zr₀.₂O₂ and 4H-SiC(0001), with two interfaces", "formula": "Sn28Zr7C120H24O82Si120", "method": "Quenched from the melt with the learned potential PET-MAD, and partly relaxed in r²SCAN with the channel's inner planes held. The barriers use this stack's line-up, HSE06 edges for the channel, and dielectric-dependent PBE0 edges for the vibrating glass. The channel is two mirrored halves, whose backs are capped with hydrogen and face each other across a gap.", "check_against_measurements": {"summary": "Barriers for holes were compared with 18 photoemission values from three groups, mostly of simple oxides on GaN. A change of insulator within one group's values was 0.63 eV off, against 1.03 eV for predicting no change, but among the metal oxides alone it was hardly better than predicting no change. Barriers for electrons failed the same check (1.6 eV off, no better than no change), and oxynitrides, the interface's own dipole and the other properties are unchecked.", "properties": {"barrier for holes": {"bar": "missed, with an error in a change of 0.63 eV, where 0.5 was allowed and predicting no change gives 1.03", "least_change_taken_as_resolved": "0.65 eV"}}, "failed": {"barrier for electrons": "an error in a change of 1.63 eV, against a bar of 0.50 and 1.60 for predicting no change"}}, "known_limit": "Against 12 measured cases on GaN and SiC, ten of this method's conduction edges were within about 0.8 eV, as often high as low. MgO's was about 3 eV too low, and that of an oxide of Al and Ti 1.5 eV too high. So a change in the barrier for electrons between insulators was no better than predicting none.", "caveats": ["By our own rule, a cell is partly crystallised if its cations' strongest Bragg peak is over half a perfect crystal's. Glassy ones have 0.15 to 0.4 of it, and some lie between.", "The hybrid's gaps of these glasses can miss those of real films by about 2 eV either way. Silica's is 9.9 eV against a measured 8.9 (Afanas'ev and Stesmans, 2000), and MgO's barriers on GaN are 2.3 eV for holes and 0.1 for electrons, against a measured 1.2 and 2.8 (Supardan and colleagues, 2019)."], "quench_ps": 13.8, "partly_crystallised": false, "strongest_bragg_peak_of_the_cations": 0.333, "barriers_ev": {"electrons": -1.574, "holes": 1.927}, "r2scan_gap_at_one_k_point_ev": 1.412, "largest_force_left_ev_angstrom": 0.108, "structure_from_learned_potential": {"lattice_angstrom": [[9.228, 5.328, 0.0], [-9.228, 5.328, 0.0], [0.0, 0.0, 46.231]], "sites_fractional": [["Si", 0.9975, 0.5006, 0.5926], ["Si", 0.1626, 0.8315, 0.5935], ["Si", 0.0002, 0.0023, 0.593], ["Si", 0.1639, 0.337, 0.593], ["Si", 0.3302, 0.6695, 0.5927], ["Si", 0.3296, 0.1717, 0.5943], ["Si", 0.4996, 0.5011, 0.5934], ["Si", 0.6638, 0.8346, 0.5929], ["Si", 0.5005, 0.0054, 0.5928], ["Si", 0.6654, 0.3349, 0.5937], ["Si", 0.8327, 0.6699, 0.5931], ["Si", 0.8289, 0.1697, 0.5946], ["C", 0.1646, 0.6678, 0.5788], ["C", 0.3303, 0.0016, 0.5807], ["C", 0.1636, 0.1693, 0.5791], ["C", 0.3331, 0.5035, 0.5798], ["C", 0.4983, 0.8359, 0.5795], ["C", 0.4986, 0.3347, 0.5796], ["C", 0.6662, 0.6691, 0.5794], ["C", 0.8318, 0.0019, 0.5806], ["C", 0.6651, 0.1692, 0.5789], ["C", 0.8318, 0.5031, 0.5797], ["C", 0.999, 0.8352, 0.5794], ["C", 0.9963, 0.334, 0.5793], ["Si", 0.1663, 0.6668, 0.5383], ["Si", 0.3328, 0.0005, 0.5391], ["Si", 0.1661, 0.1671, 0.5386], ["Si", 0.3333, 0.5005, 0.5387], ["Si", 0.4997, 0.8338, 0.5385], ["Si", 0.4996, 0.3333, 0.5389], ["Si", 0.6666, 0.6669, 0.5385], ["Si", 0.8332, 0.0007, 0.539], ["Si", 0.6665, 0.1673, 0.5385], ["Si", 0.8328, 0.5005, 0.5387], ["Si", 0.9999, 0.8336, 0.5385], ["Si", 0.999, 0.333, 0.5387], ["C", 0.1667, 0.5, 0.5248], ["C", 0.3333, 0.8333, 0.5248], ["C", 0.1667, 1.0, 0.5248], ["C", 0.3333, 0.3333, 0.5248], ["C", 0.5, 0.6667, 0.5248], ["C", 0.5, 0.1667, 0.5248], ["C", 0.6667, 0.5, 0.5248], ["C", 0.8333, 0.8333, 0.5248], ["C", 0.6667, 1.0, 0.5248], ["C", 0.8333, 0.3333, 0.5248], ["C", 0.0, 0.6667, 0.5248], ["C", 0.0, 0.1667, 0.5248], ["Si", 0.1667, 0.5, 0.4838], ["Si", 0.3333, 0.8333, 0.4838], ["Si", 0.1667, 1.0, 0.4838], ["Si", 0.3333, 0.3333, 0.4838], ["Si", 0.5, 0.6667, 0.4838], ["Si", 0.5, 0.1667, 0.4838], ["Si", 0.6667, 0.5, 0.4838], ["Si", 0.8333, 0.8333, 0.4838], ["Si", 0.6667, 1.0, 0.4838], ["Si", 0.8333, 0.3333, 0.4838], ["Si", 0.0, 0.6667, 0.4838], ["Si", 0.0, 0.1667, 0.4838], ["C", 0.1667, 0.6667, 0.4702], ["C", 0.3333, 0.0, 0.4702], ["C", 0.1667, 0.1667, 0.4702], ["C", 0.3333, 0.5, 0.4702], ["C", 0.5, 0.8333, 0.4702], ["C", 0.5, 0.3333, 0.4702], ["C", 0.6667, 0.6667, 0.4702], ["C", 0.8333, 0.0, 0.4702], ["C", 0.6667, 0.1667, 0.4702], ["C", 0.8333, 0.5, 0.4702], ["C", 0.0, 0.8333, 0.4702], ["C", 0.0, 0.3333, 0.4702], ["Si", 0.1667, 0.6667, 0.4294], ["Si", 0.3333, 0.0, 0.4294], ["Si", 0.1667, 0.1667, 0.4294], ["Si", 0.3333, 0.5, 0.4294], ["Si", 0.5, 0.8333, 0.4294], ["Si", 0.5, 0.3333, 0.4294], ["Si", 0.6667, 0.6667, 0.4294], ["Si", 0.8333, 0.0, 0.4294], ["Si", 0.6667, 0.1667, 0.4294], ["Si", 0.8333, 0.5, 0.4294], ["Si", 0.0, 0.8333, 0.4294], ["Si", 0.0, 0.3333, 0.4294], ["C", 1.0, 0.5, 0.4159], ["C", 0.1667, 0.8333, 0.4159], ["C", 0.0, 0.0, 0.4159], ["C", 0.1667, 0.3333, 0.4159], ["C", 0.3333, 0.6667, 0.4159], ["C", 0.3333, 0.1667, 0.4159], ["C", 0.5, 0.5, 0.4159], ["C", 0.6667, 0.8333, 0.4159], ["C", 0.5, 1.0, 0.4159], ["C", 0.6667, 0.3333, 0.4159], ["C", 0.8333, 0.6667, 0.4159], ["C", 0.8333, 0.1667, 0.4159], ["Si", 1.0, 0.5, 0.3749], ["Si", 0.1667, 0.8333, 0.3749], ["Si", 0.0, 0.0, 0.3749], ["Si", 0.1667, 0.3333, 0.3749], ["Si", 0.3333, 0.6667, 0.3749], ["Si", 0.3333, 0.1667, 0.3749], ["Si", 0.5, 0.5, 0.3749], ["Si", 0.6667, 0.8333, 0.3749], ["Si", 0.5, 1.0, 0.3749], ["Si", 0.6667, 0.3333, 0.3749], ["Si", 0.8333, 0.6667, 0.3749], ["Si", 0.8333, 0.1667, 0.3749], ["C", 0.1667, 0.6667, 0.3613], ["C", 0.3333, 0.0, 0.3613], ["C", 0.1667, 0.1667, 0.3613], ["C", 0.3333, 0.5, 0.3613], ["C", 0.5, 0.8333, 0.3613], ["C", 0.5, 0.3333, 0.3613], ["C", 0.6667, 0.6667, 0.3613], ["C", 0.8333, 0.0, 0.3613], ["C", 0.6667, 0.1667, 0.3613], ["C", 0.8333, 0.5, 0.3613], ["C", 0.0, 0.8333, 0.3613], ["C", 0.0, 0.3333, 0.3613], ["H", 0.1667, 0.6667, 0.3381], ["H", 0.3333, 0.0, 0.3381], ["H", 0.1667, 0.1667, 0.3381], ["H", 0.3333, 0.5, 0.3381], ["H", 0.5, 0.8333, 0.3381], ["H", 0.5, 0.3333, 0.3381], ["H", 0.6667, 0.6667, 0.3381], ["H", 0.8333, 0.0, 0.3381], ["H", 0.6667, 0.1667, 0.3381], ["H", 0.8333, 0.5, 0.3381], ["H", 0.0, 0.8333, 0.3381], ["H", 0.0, 0.3333, 0.3381], ["Si", 0.9957, 0.4994, 0.9986], ["Si", 0.1644, 0.8331, 0.0002], ["Si", 0.9994, 0.0003, 0.9997], ["Si", 0.1651, 0.3332, 1.0], ["Si", 0.3331, 0.6686, 0.0], ["Si", 0.3332, 0.1684, 0.0001], ["Si", 0.5, 0.5023, 0.9998], ["Si", 0.665, 0.8319, 0.9993], ["Si", 0.4982, 0.9982, 0.0], ["Si", 0.6654, 0.3311, 0.9996], ["Si", 0.8325, 0.6629, 0.9987], ["Si", 0.8321, 0.1657, 0.9992], ["C", 0.1644, 0.6664, 0.013], ["C", 0.3315, 0.0003, 0.0134], ["C", 0.1659, 0.1668, 0.0137], ["C", 0.3318, 0.5003, 0.0133], ["C", 0.4994, 0.8334, 0.014], ["C", 0.4992, 0.3343, 0.0133], ["C", 0.6672, 0.6662, 0.0131], ["C", 0.833, 0.9995, 0.013], ["C", 0.6655, 0.1644, 0.0134], ["C", 0.831, 0.4978, 0.0136], ["C", 0.9984, 0.8331, 0.013], ["C", 0.9989, 0.3339, 0.0128], ["Si", 0.1661, 0.6665, 0.0541], ["Si", 0.3329, 0.0, 0.0544], ["Si", 0.1665, 0.1667, 0.0544], ["Si", 0.333, 0.5001, 0.0542], ["Si", 0.5001, 0.8335, 0.0544], ["Si", 0.5, 0.3338, 0.0542], ["Si", 0.6669, 0.6664, 0.054], ["Si", 0.8332, 0.9999, 0.054], ["Si", 0.6667, 0.1662, 0.0542], ["Si", 0.8329, 0.4995, 0.0541], ["Si", 0.9996, 0.8333, 0.0541], ["Si", 0.9997, 0.3336, 0.054], ["C", 0.1667, 0.5, 0.068], ["C", 0.3333, 0.8333, 0.068], ["C", 0.1667, 1.0, 0.068], ["C", 0.3333, 0.3333, 0.068], ["C", 0.5, 0.6667, 0.068], ["C", 0.5, 0.1667, 0.068], ["C", 0.6667, 0.5, 0.068], ["C", 0.8333, 0.8333, 0.068], ["C", 0.6667, 1.0, 0.068], ["C", 0.8333, 0.3333, 0.068], ["C", 0.0, 0.6667, 0.068], ["C", 0.0, 0.1667, 0.068], ["Si", 0.1667, 0.5, 0.1089], ["Si", 0.3333, 0.8333, 0.1089], ["Si", 0.1667, 1.0, 0.1089], ["Si", 0.3333, 0.3333, 0.1089], ["Si", 0.5, 0.6667, 0.1089], ["Si", 0.5, 0.1667, 0.1089], ["Si", 0.6667, 0.5, 0.1089], ["Si", 0.8333, 0.8333, 0.1089], ["Si", 0.6667, 1.0, 0.1089], ["Si", 0.8333, 0.3333, 0.1089], ["Si", 0.0, 0.6667, 0.1089], ["Si", 0.0, 0.1667, 0.1089], ["C", 0.1667, 0.6667, 0.1226], ["C", 0.3333, 0.0, 0.1226], ["C", 0.1667, 0.1667, 0.1226], ["C", 0.3333, 0.5, 0.1226], ["C", 0.5, 0.8333, 0.1226], ["C", 0.5, 0.3333, 0.1226], ["C", 0.6667, 0.6667, 0.1226], ["C", 0.8333, 0.0, 0.1226], ["C", 0.6667, 0.1667, 0.1226], ["C", 0.8333, 0.5, 0.1226], ["C", 0.0, 0.8333, 0.1226], ["C", 0.0, 0.3333, 0.1226], ["Si", 0.1667, 0.6667, 0.1634], ["Si", 0.3333, 0.0, 0.1634], ["Si", 0.1667, 0.1667, 0.1634], ["Si", 0.3333, 0.5, 0.1634], ["Si", 0.5, 0.8333, 0.1634], ["Si", 0.5, 0.3333, 0.1634], ["Si", 0.6667, 0.6667, 0.1634], ["Si", 0.8333, 0.0, 0.1634], ["Si", 0.6667, 0.1667, 0.1634], ["Si", 0.8333, 0.5, 0.1634], ["Si", 0.0, 0.8333, 0.1634], ["Si", 0.0, 0.3333, 0.1634], ["C", 1.0, 0.5, 0.1769], ["C", 0.1667, 0.8333, 0.1769], ["C", 0.0, 0.0, 0.1769], ["C", 0.1667, 0.3333, 0.1769], ["C", 0.3333, 0.6667, 0.1769], ["C", 0.3333, 0.1667, 0.1769], ["C", 0.5, 0.5, 0.1769], ["C", 0.6667, 0.8333, 0.1769], ["C", 0.5, 1.0, 0.1769], ["C", 0.6667, 0.3333, 0.1769], ["C", 0.8333, 0.6667, 0.1769], ["C", 0.8333, 0.1667, 0.1769], ["Si", 1.0, 0.5, 0.2178], ["Si", 0.1667, 0.8333, 0.2178], ["Si", 0.0, 0.0, 0.2178], ["Si", 0.1667, 0.3333, 0.2178], ["Si", 0.3333, 0.6667, 0.2178], ["Si", 0.3333, 0.1667, 0.2178], ["Si", 0.5, 0.5, 0.2178], ["Si", 0.6667, 0.8333, 0.2178], ["Si", 0.5, 1.0, 0.2178], ["Si", 0.6667, 0.3333, 0.2178], ["Si", 0.8333, 0.6667, 0.2178], ["Si", 0.8333, 0.1667, 0.2178], ["C", 0.1667, 0.6667, 0.2315], ["C", 0.3333, 0.0, 0.2315], ["C", 0.1667, 0.1667, 0.2315], ["C", 0.3333, 0.5, 0.2315], ["C", 0.5, 0.8333, 0.2315], ["C", 0.5, 0.3333, 0.2315], ["C", 0.6667, 0.6667, 0.2315], ["C", 0.8333, 0.0, 0.2315], ["C", 0.6667, 0.1667, 0.2315], ["C", 0.8333, 0.5, 0.2315], ["C", 0.0, 0.8333, 0.2315], ["C", 0.0, 0.3333, 0.2315], ["H", 0.1667, 0.6667, 0.2546], ["H", 0.3333, 0.0, 0.2546], ["H", 0.1667, 0.1667, 0.2546], ["H", 0.3333, 0.5, 0.2546], ["H", 0.5, 0.8333, 0.2546], ["H", 0.5, 0.3333, 0.2546], ["H", 0.6667, 0.6667, 0.2546], ["H", 0.8333, 0.0, 0.2546], ["H", 0.6667, 0.1667, 0.2546], ["H", 0.8333, 0.5, 0.2546], ["H", 0.0, 0.8333, 0.2546], ["H", 0.0, 0.3333, 0.2546], ["O", 0.8172, 0.1679, 0.6294], ["Zr", 0.2952, 0.5102, 0.8317], ["O", 0.8823, 0.1932, 0.8444], ["O", 0.3247, 0.6849, 0.6286], ["O", 0.492, 0.3218, 0.9156], ["O", 0.0709, 0.5104, 0.8491], ["O", 0.6731, 0.3368, 0.6284], ["Sn", 0.1368, 0.9831, 0.9335], ["O", 0.766, 0.545, 0.7377], ["Sn", 0.6537, 0.6568, 0.6539], ["O", 0.1771, 0.0305, 0.6771], ["O", 0.8412, 0.6596, 0.964], ["Sn", 0.0019, 0.159, 0.8705], ["O", 0.6048, 0.5516, 0.6935], ["O", 0.3404, 0.6784, 0.9648], ["O", 0.7742, 0.4377, 0.7852], ["O", 0.1452, 0.6501, 0.9151], ["Sn", 0.5432, 0.7037, 0.9322], ["O", 0.5228, 0.194, 0.6789], ["Sn", 0.3461, 0.3484, 0.9375], ["O", 0.4469, 0.3264, 0.7349], ["O", 0.6376, 0.7947, 0.7301], ["O", 0.1073, 0.6742, 0.7468], ["Sn", 0.3197, 0.8151, 0.9366], ["O", 0.0194, 0.3251, 0.9058], ["Sn", 0.8188, 0.7154, 0.881], ["O", 0.9059, 0.0341, 0.905], ["O", 0.1412, 0.1918, 0.7481], ["O", 0.6481, 0.8232, 0.629], ["O", 0.8228, 0.5291, 0.8984], ["O", 0.0884, 0.0518, 0.8469], ["Sn", 0.9455, 0.6096, 0.9338], ["O", 0.5714, 0.1391, 0.7357], ["O", 0.1644, 0.3242, 0.964], ["O", 0.2915, 0.6672, 0.8049], ["O", 0.9701, 0.734, 0.8473], ["O", 0.3506, 0.517, 0.9176], ["O", 0.3179, 0.3242, 0.6847], ["O", 0.8538, 0.3487, 0.6838], ["O", 0.0268, 0.5626, 0.7974], ["O", 0.4007, 0.8184, 0.734], ["Zr", 0.3942, 0.5174, 0.7036], ["Sn", 0.8925, 0.3585, 0.8228], ["O", 0.8345, 0.1661, 0.964], ["O", 0.0387, 0.3856, 0.7439], ["O", 0.4835, 0.8334, 0.915], ["Zr", 0.2055, 0.5703, 0.7666], ["O", 0.6526, 0.2119, 0.9005], ["Sn", 0.495, 0.8526, 0.6544], ["O", 0.5115, 0.3191, 0.7876], ["O", 0.4929, 0.5077, 0.9642], ["O", 0.4841, 0.9952, 0.9647], ["O", 0.0069, 0.5064, 0.6277], ["O", 0.3346, 0.1733, 0.9641], ["Sn", 0.9205, 0.643, 0.7707], ["Sn", 0.7631, 0.7175, 0.7188], ["O", 0.0113, 0.0013, 0.6291], ["O", 0.1951, 0.348, 0.8624], ["Sn", 0.1063, 0.9954, 0.7629], ["Sn", 0.6395, 0.4806, 0.8163], ["O", 0.9461, 0.0074, 0.7875], ["Sn", 0.3353, 0.3388, 0.7733], ["O", 0.5134, 0.0117, 0.6285], ["O", 0.805, 0.8605, 0.8554], ["O", 0.0103, 0.165, 0.6805], ["O", 0.1853, 0.5008, 0.6901], ["O", 0.1616, 0.833, 0.9636], ["O", 0.1634, 0.3439, 0.628], ["Sn", 0.1873, 0.5088, 0.8914], ["O", 0.3153, 0.8143, 0.6762], ["Zr", 0.2883, 0.0934, 0.8346], ["O", 0.837, 0.1152, 0.7322], ["Zr", 0.369, 0.1726, 0.7018], ["O", 0.9913, 0.5005, 0.9635], ["O", 0.0698, 0.8377, 0.7937], ["O", 0.8346, 0.6873, 0.6294], ["O", 0.4478, 0.2466, 0.8545], ["O", 0.6362, 0.0108, 0.6815], ["O", 0.3473, 0.5105, 0.7473], ["Sn", 0.1654, 0.1945, 0.6533], ["O", 0.656, 0.3156, 0.9649], ["O", 0.7313, 0.3758, 0.8398], ["O", 0.0521, 0.7122, 0.6849], ["O", 0.8252, 0.2263, 0.7891], ["O", 0.2519, 0.1344, 0.7929], ["Sn", 0.6341, 0.3308, 0.7528], ["O", 0.5088, 0.5067, 0.6284], ["Sn", 0.9675, 0.1969, 0.7692], ["Zr", 0.5347, 0.1695, 0.9343], ["O", 0.1437, 0.8092, 0.629], ["O", 0.3384, 0.6447, 0.8641], ["O", 0.3214, 0.9938, 0.9196], ["O", 0.3169, 0.1809, 0.6287], ["O", 0.6421, 0.5422, 0.8585], ["Sn", 0.2269, 0.813, 0.7154], ["O", 0.8341, 0.802, 0.6785], ["O", 0.6817, 0.6722, 0.9126], ["O", 0.663, 0.8297, 0.9648], ["O", 0.1751, 0.1768, 0.9184], ["O", 0.2871, 0.9113, 0.8385], ["Sn", 0.9831, 0.178, 0.937], ["O", 0.781, 0.6799, 0.7986], ["O", 0.9487, 0.8166, 0.7419], ["O", 0.164, 0.3769, 0.7928], ["O", 0.445, 0.4867, 0.8094], ["O", 0.2507, 0.9973, 0.732], ["Sn", 0.6175, 0.9753, 0.7256], ["Sn", 0.9216, 0.8692, 0.8217], ["Sn", 0.6951, 0.2102, 0.6575], ["O", 0.4905, 0.6847, 0.6743], ["Sn", 0.021, 0.8499, 0.6572], ["O", 0.0085, 0.0119, 0.9637], ["Zr", 0.1439, 0.6137, 0.6587], ["Sn", 0.139, 0.7111, 0.8303], ["O", 0.9949, 0.8038, 0.913], ["Sn", 0.9806, 0.2953, 0.7044], ["Sn", 0.6295, 0.3622, 0.8792]]}, "structure_after_r2scan": {"lattice_angstrom": [[9.228, 5.328, 0.0], [-9.228, 5.328, 0.0], [0.0, 0.0, 46.231]], "sites_fractional": [["Si", 0.9984, 0.4993, 0.5923], ["Si", 0.1639, 0.8301, 0.5931], ["Si", 0.001, 0.0005, 0.5928], ["Si", 0.1647, 0.3354, 0.5928], ["Si", 0.3315, 0.668, 0.5922], ["Si", 0.3309, 0.1702, 0.594], ["Si", 0.5004, 0.4996, 0.5932], ["Si", 0.6652, 0.8331, 0.5926], ["Si", 0.5018, 0.0042, 0.5927], ["Si", 0.6661, 0.3334, 0.5938], ["Si", 0.8335, 0.6683, 0.5927], ["Si", 0.8301, 0.168, 0.5943], ["C", 0.1656, 0.6664, 0.5788], ["C", 0.3317, 0.0005, 0.5809], ["C", 0.1645, 0.1679, 0.5791], ["C", 0.3337, 0.5018, 0.5798], ["C", 0.4996, 0.835, 0.5796], ["C", 0.4995, 0.3334, 0.5797], ["C", 0.6667, 0.6676, 0.5794], ["C", 0.8329, 0.0006, 0.5806], ["C", 0.6661, 0.1682, 0.579], ["C", 0.8324, 0.5016, 0.5798], ["C", 0.9998, 0.8338, 0.5794], ["C", 0.9973, 0.3327, 0.5794], ["Si", 0.1665, 0.6665, 0.5382], ["Si", 0.3331, 0.0003, 0.539], ["Si", 0.1662, 0.1669, 0.5385], ["Si", 0.3333, 0.5001, 0.5386], ["Si", 0.5, 0.8337, 0.5384], ["Si", 0.4998, 0.333, 0.5388], ["Si", 0.6668, 0.6667, 0.5384], ["Si", 0.8334, 0.0004, 0.5389], ["Si", 0.6666, 0.1671, 0.5385], ["Si", 0.8329, 0.5001, 0.5386], ["Si", 0.0, 0.8333, 0.5384], ["Si", 0.9991, 0.3327, 0.5386], ["C", 0.1667, 0.5, 0.5248], ["C", 0.3333, 0.8333, 0.5248], ["C", 0.1667, 1.0, 0.5248], ["C", 0.3333, 0.3333, 0.5248], ["C", 0.5, 0.6667, 0.5248], ["C", 0.5, 0.1667, 0.5248], ["C", 0.6667, 0.5, 0.5248], ["C", 0.8333, 0.8333, 0.5248], ["C", 0.6667, 1.0, 0.5248], ["C", 0.8333, 0.3333, 0.5248], ["C", 0.0, 0.6667, 0.5248], ["C", 0.0, 0.1667, 0.5248], ["Si", 0.1667, 0.5, 0.4838], ["Si", 0.3333, 0.8333, 0.4838], ["Si", 0.1667, 1.0, 0.4838], ["Si", 0.3333, 0.3333, 0.4838], ["Si", 0.5, 0.6667, 0.4838], ["Si", 0.5, 0.1667, 0.4838], ["Si", 0.6667, 0.5, 0.4838], ["Si", 0.8333, 0.8333, 0.4838], ["Si", 0.6667, 1.0, 0.4838], ["Si", 0.8333, 0.3333, 0.4838], ["Si", 0.0, 0.6667, 0.4838], ["Si", 0.0, 0.1667, 0.4838], ["C", 0.1667, 0.6667, 0.4702], ["C", 0.3333, 0.0, 0.4702], ["C", 0.1667, 0.1667, 0.4702], ["C", 0.3333, 0.5, 0.4702], ["C", 0.5, 0.8333, 0.4702], ["C", 0.5, 0.3333, 0.4702], ["C", 0.6667, 0.6667, 0.4702], ["C", 0.8333, 0.0, 0.4702], ["C", 0.6667, 0.1667, 0.4702], ["C", 0.8333, 0.5, 0.4702], ["C", 0.0, 0.8333, 0.4702], ["C", 0.0, 0.3333, 0.4702], ["Si", 0.1667, 0.6667, 0.4294], ["Si", 0.3333, 0.0, 0.4294], ["Si", 0.1667, 0.1667, 0.4294], ["Si", 0.3333, 0.5, 0.4294], ["Si", 0.5, 0.8333, 0.4294], ["Si", 0.5, 0.3333, 0.4294], ["Si", 0.6667, 0.6667, 0.4294], ["Si", 0.8333, 0.0, 0.4294], ["Si", 0.6667, 0.1667, 0.4294], ["Si", 0.8333, 0.5, 0.4294], ["Si", 0.0, 0.8333, 0.4294], ["Si", 0.0, 0.3333, 0.4294], ["C", 1.0, 0.5, 0.4159], ["C", 0.1667, 0.8333, 0.4159], ["C", 0.0, 0.0, 0.4159], ["C", 0.1667, 0.3333, 0.4159], ["C", 0.3333, 0.6667, 0.4159], ["C", 0.3333, 0.1667, 0.4159], ["C", 0.5, 0.5, 0.4159], ["C", 0.6667, 0.8333, 0.4159], ["C", 0.5, 1.0, 0.4159], ["C", 0.6667, 0.3333, 0.4159], ["C", 0.8333, 0.6667, 0.4159], ["C", 0.8333, 0.1667, 0.4159], ["Si", 1.0, 0.5, 0.3749], ["Si", 0.1667, 0.8333, 0.3749], ["Si", 0.0, 0.0, 0.3749], ["Si", 0.1667, 0.3333, 0.3749], ["Si", 0.3333, 0.6667, 0.3749], ["Si", 0.3333, 0.1667, 0.3749], ["Si", 0.5, 0.5, 0.3749], ["Si", 0.6667, 0.8333, 0.3749], ["Si", 0.5, 1.0, 0.3749], ["Si", 0.6667, 0.3333, 0.3749], ["Si", 0.8333, 0.6667, 0.3749], ["Si", 0.8333, 0.1667, 0.3749], ["C", 0.1667, 0.6667, 0.3613], ["C", 0.3333, 0.0, 0.3613], ["C", 0.1667, 0.1667, 0.3613], ["C", 0.3333, 0.5, 0.3613], ["C", 0.5, 0.8333, 0.3613], ["C", 0.5, 0.3333, 0.3613], ["C", 0.6667, 0.6667, 0.3613], ["C", 0.8333, 0.0, 0.3613], ["C", 0.6667, 0.1667, 0.3613], ["C", 0.8333, 0.5, 0.3613], ["C", 0.0, 0.8333, 0.3613], ["C", 0.0, 0.3333, 0.3613], ["H", 0.1667, 0.6667, 0.3381], ["H", 0.3333, 0.0, 0.3381], ["H", 0.1667, 0.1667, 0.3381], ["H", 0.3333, 0.5, 0.3381], ["H", 0.5, 0.8333, 0.3381], ["H", 0.5, 0.3333, 0.3381], ["H", 0.6667, 0.6667, 0.3381], ["H", 0.8333, 0.0, 0.3381], ["H", 0.6667, 0.1667, 0.3381], ["H", 0.8333, 0.5, 0.3381], ["H", 0.0, 0.8333, 0.3381], ["H", 0.0, 0.3333, 0.3381], ["Si", 0.9976, 0.4983, 0.9988], ["Si", 0.1657, 0.8316, 0.0005], ["Si", 0.0007, 0.9992, 0.9999], ["Si", 0.1668, 0.3321, 0.9998], ["Si", 0.3346, 0.6673, 0.0002], ["Si", 0.3346, 0.167, 0.0003], ["Si", 0.5016, 0.5014, 0.9999], ["Si", 0.667, 0.8313, 0.9994], ["Si", 0.4997, 0.9972, 0.0002], ["Si", 0.6669, 0.3308, 0.9997], ["Si", 0.8341, 0.6623, 0.9988], ["Si", 0.8338, 0.1651, 0.9991], ["C", 0.1659, 0.6654, 0.013], ["C", 0.3328, 0.9992, 0.0133], ["C", 0.1674, 0.1659, 0.0135], ["C", 0.3332, 0.4992, 0.0131], ["C", 0.501, 0.8326, 0.0139], ["C", 0.5005, 0.3335, 0.0131], ["C", 0.6685, 0.6654, 0.013], ["C", 0.8344, 0.999, 0.0129], ["C", 0.667, 0.1641, 0.0131], ["C", 0.8326, 0.4972, 0.0135], ["C", 0.9997, 0.8323, 0.0129], ["C", 0.0005, 0.3328, 0.0126], ["Si", 0.1663, 0.6663, 0.0542], ["Si", 0.333, 0.9998, 0.0544], ["Si", 0.1667, 0.1665, 0.0544], ["Si", 0.3331, 0.4998, 0.0543], ["Si", 0.5004, 0.8334, 0.0544], ["Si", 0.5002, 0.3337, 0.0542], ["Si", 0.6671, 0.6661, 0.054], ["Si", 0.8334, 0.9998, 0.0541], ["Si", 0.667, 0.166, 0.0541], ["Si", 0.833, 0.4993, 0.0541], ["Si", 0.9997, 0.8331, 0.0542], ["Si", 1.0, 0.3334, 0.054], ["C", 0.1667, 0.5, 0.068], ["C", 0.3333, 0.8333, 0.068], ["C", 0.1667, 1.0, 0.068], ["C", 0.3333, 0.3333, 0.068], ["C", 0.5, 0.6667, 0.068], ["C", 0.5, 0.1667, 0.068], ["C", 0.6667, 0.5, 0.068], ["C", 0.8333, 0.8333, 0.068], ["C", 0.6667, 1.0, 0.068], ["C", 0.8333, 0.3333, 0.068], ["C", 0.0, 0.6667, 0.068], ["C", 0.0, 0.1667, 0.068], ["Si", 0.1667, 0.5, 0.1089], ["Si", 0.3333, 0.8333, 0.1089], ["Si", 0.1667, 1.0, 0.1089], ["Si", 0.3333, 0.3333, 0.1089], ["Si", 0.5, 0.6667, 0.1089], ["Si", 0.5, 0.1667, 0.1089], ["Si", 0.6667, 0.5, 0.1089], ["Si", 0.8333, 0.8333, 0.1089], ["Si", 0.6667, 1.0, 0.1089], ["Si", 0.8333, 0.3333, 0.1089], ["Si", 0.0, 0.6667, 0.1089], ["Si", 0.0, 0.1667, 0.1089], ["C", 0.1667, 0.6667, 0.1226], ["C", 0.3333, 0.0, 0.1226], ["C", 0.1667, 0.1667, 0.1226], ["C", 0.3333, 0.5, 0.1226], ["C", 0.5, 0.8333, 0.1226], ["C", 0.5, 0.3333, 0.1226], ["C", 0.6667, 0.6667, 0.1226], ["C", 0.8333, 0.0, 0.1226], ["C", 0.6667, 0.1667, 0.1226], ["C", 0.8333, 0.5, 0.1226], ["C", 0.0, 0.8333, 0.1226], ["C", 0.0, 0.3333, 0.1226], ["Si", 0.1667, 0.6667, 0.1634], ["Si", 0.3333, 0.0, 0.1634], ["Si", 0.1667, 0.1667, 0.1634], ["Si", 0.3333, 0.5, 0.1634], ["Si", 0.5, 0.8333, 0.1634], ["Si", 0.5, 0.3333, 0.1634], ["Si", 0.6667, 0.6667, 0.1634], ["Si", 0.8333, 0.0, 0.1634], ["Si", 0.6667, 0.1667, 0.1634], ["Si", 0.8333, 0.5, 0.1634], ["Si", 0.0, 0.8333, 0.1634], ["Si", 0.0, 0.3333, 0.1634], ["C", 1.0, 0.5, 0.1769], ["C", 0.1667, 0.8333, 0.1769], ["C", 0.0, 0.0, 0.1769], ["C", 0.1667, 0.3333, 0.1769], ["C", 0.3333, 0.6667, 0.1769], ["C", 0.3333, 0.1667, 0.1769], ["C", 0.5, 0.5, 0.1769], ["C", 0.6667, 0.8333, 0.1769], ["C", 0.5, 1.0, 0.1769], ["C", 0.6667, 0.3333, 0.1769], ["C", 0.8333, 0.6667, 0.1769], ["C", 0.8333, 0.1667, 0.1769], ["Si", 1.0, 0.5, 0.2178], ["Si", 0.1667, 0.8333, 0.2178], ["Si", 0.0, 0.0, 0.2178], ["Si", 0.1667, 0.3333, 0.2178], ["Si", 0.3333, 0.6667, 0.2178], ["Si", 0.3333, 0.1667, 0.2178], ["Si", 0.5, 0.5, 0.2178], ["Si", 0.6667, 0.8333, 0.2178], ["Si", 0.5, 1.0, 0.2178], ["Si", 0.6667, 0.3333, 0.2178], ["Si", 0.8333, 0.6667, 0.2178], ["Si", 0.8333, 0.1667, 0.2178], ["C", 0.1667, 0.6667, 0.2315], ["C", 0.3333, 0.0, 0.2315], ["C", 0.1667, 0.1667, 0.2315], ["C", 0.3333, 0.5, 0.2315], ["C", 0.5, 0.8333, 0.2315], ["C", 0.5, 0.3333, 0.2315], ["C", 0.6667, 0.6667, 0.2315], ["C", 0.8333, 0.0, 0.2315], ["C", 0.6667, 0.1667, 0.2315], ["C", 0.8333, 0.5, 0.2315], ["C", 0.0, 0.8333, 0.2315], ["C", 0.0, 0.3333, 0.2315], ["H", 0.1667, 0.6667, 0.2546], ["H", 0.3333, 0.0, 0.2546], ["H", 0.1667, 0.1667, 0.2546], ["H", 0.3333, 0.5, 0.2546], ["H", 0.5, 0.8333, 0.2546], ["H", 0.5, 0.3333, 0.2546], ["H", 0.6667, 0.6667, 0.2546], ["H", 0.8333, 0.0, 0.2546], ["H", 0.6667, 0.1667, 0.2546], ["H", 0.8333, 0.5, 0.2546], ["H", 0.0, 0.8333, 0.2546], ["H", 0.0, 0.3333, 0.2546], ["O", 0.8196, 0.1651, 0.6294], ["Zr", 0.312, 0.5073, 0.8321], ["O", 0.9026, 0.1899, 0.8448], ["O", 0.3279, 0.6824, 0.6284], ["O", 0.4943, 0.3168, 0.9147], ["O", 0.0858, 0.5078, 0.8497], ["O", 0.6733, 0.3338, 0.6288], ["Sn", 0.145, 0.9817, 0.9347], ["O", 0.7696, 0.5338, 0.7372], ["Sn", 0.6569, 0.6539, 0.6535], ["O", 0.1769, 0.0245, 0.6766], ["O", 0.8436, 0.6584, 0.9639], ["Sn", 0.0226, 0.1591, 0.8716], ["O", 0.6074, 0.5459, 0.693], ["O", 0.3427, 0.6752, 0.9649], ["O", 0.7849, 0.4245, 0.7836], ["O", 0.1526, 0.6493, 0.915], ["Sn", 0.5465, 0.6973, 0.9335], ["O", 0.5248, 0.1846, 0.6799], ["Sn", 0.3495, 0.344, 0.9374], ["O", 0.452, 0.3105, 0.7352], ["O", 0.6493, 0.7896, 0.7308], ["O", 0.1129, 0.661, 0.7462], ["Sn", 0.3271, 0.8143, 0.937], ["O", 0.0337, 0.3233, 0.9053], ["Sn", 0.8268, 0.7125, 0.8817], ["O", 0.9091, 0.0333, 0.9047], ["O", 0.1501, 0.1809, 0.7479], ["O", 0.6509, 0.8204, 0.629], ["O", 0.8309, 0.5285, 0.8992], ["O", 0.104, 0.0475, 0.847], ["Sn", 0.9535, 0.6117, 0.9347], ["O", 0.5815, 0.1246, 0.7376], ["O", 0.1678, 0.3209, 0.9636], ["O", 0.301, 0.6595, 0.8044], ["O", 0.9842, 0.7287, 0.8475], ["O", 0.3569, 0.5127, 0.9172], ["O", 0.321, 0.3192, 0.6844], ["O", 0.8503, 0.3371, 0.6846], ["O", 0.0358, 0.5537, 0.7978], ["O", 0.4046, 0.8036, 0.7334], ["Zr", 0.3955, 0.5126, 0.7027], ["Sn", 0.9075, 0.3516, 0.8235], ["O", 0.8371, 0.1651, 0.9636], ["O", 0.049, 0.3772, 0.7439], ["O", 0.4863, 0.8246, 0.9149], ["Zr", 0.218, 0.5637, 0.7661], ["O", 0.6596, 0.2095, 0.901], ["Sn", 0.4989, 0.8491, 0.6539], ["O", 0.522, 0.3096, 0.7878], ["O", 0.4962, 0.5053, 0.9639], ["O", 0.487, 0.9929, 0.9645], ["O", 0.0074, 0.5033, 0.6277], ["O", 0.3368, 0.1693, 0.9637], ["Sn", 0.9281, 0.6308, 0.7702], ["Sn", 0.7684, 0.7066, 0.7185], ["O", 0.0135, 0.9978, 0.6291], ["O", 0.2127, 0.3457, 0.862], ["Sn", 0.1143, 0.9845, 0.7626], ["Sn", 0.649, 0.4692, 0.8166], ["O", 0.9562, 0.997, 0.7874], ["Sn", 0.3453, 0.3302, 0.7733], ["O", 0.5168, 0.0099, 0.6288], ["O", 0.8162, 0.8535, 0.8547], ["O", 0.0154, 0.1617, 0.6803], ["O", 0.1898, 0.4981, 0.69], ["O", 0.164, 0.8303, 0.9636], ["O", 0.1647, 0.3409, 0.628], ["Sn", 0.1986, 0.5112, 0.8915], ["O", 0.32, 0.8122, 0.6757], ["Zr", 0.3031, 0.0881, 0.8342], ["O", 0.846, 0.1077, 0.7322], ["Zr", 0.366, 0.1632, 0.7009], ["O", 0.9944, 0.4978, 0.9635], ["O", 0.0801, 0.8274, 0.793], ["O", 0.8362, 0.6844, 0.6292], ["O", 0.4659, 0.2473, 0.8524], ["O", 0.6403, 0.0035, 0.6815], ["O", 0.3574, 0.5017, 0.7467], ["Sn", 0.1672, 0.1902, 0.6525], ["O", 0.6584, 0.3162, 0.9647], ["O", 0.7483, 0.3736, 0.84], ["O", 0.0567, 0.7064, 0.6844], ["O", 0.8404, 0.2178, 0.7902], ["O", 0.2624, 0.1246, 0.7925], ["Sn", 0.6394, 0.3185, 0.7524], ["O", 0.5102, 0.5047, 0.6285], ["Sn", 0.9791, 0.1887, 0.7691], ["Zr", 0.5404, 0.1687, 0.9349], ["O", 0.1453, 0.8048, 0.6288], ["O", 0.3532, 0.6422, 0.8638], ["O", 0.327, 0.9909, 0.9194], ["O", 0.3195, 0.1779, 0.6287], ["O", 0.6534, 0.5377, 0.8583], ["Sn", 0.2317, 0.8011, 0.7148], ["O", 0.8385, 0.7954, 0.6788], ["O", 0.6821, 0.6703, 0.9115], ["O", 0.6678, 0.8295, 0.9647], ["O", 0.1798, 0.1711, 0.9176], ["O", 0.2995, 0.9044, 0.8376], ["Sn", 0.9863, 0.1744, 0.9373], ["O", 0.793, 0.6674, 0.7988], ["O", 0.9541, 0.8049, 0.7418], ["O", 0.1782, 0.3688, 0.7924], ["O", 0.459, 0.4823, 0.8084], ["O", 0.2552, 0.9856, 0.7313], ["Sn", 0.6262, 0.9656, 0.7253], ["Sn", 0.9347, 0.8603, 0.8218], ["Sn", 0.6953, 0.204, 0.6568], ["O", 0.4961, 0.683, 0.6744], ["Sn", 0.0227, 0.844, 0.6565], ["O", 0.0118, 0.0104, 0.9634], ["Zr", 0.148, 0.6095, 0.6576], ["Sn", 0.15, 0.7045, 0.8301], ["O", 0.002, 0.8045, 0.9132], ["Sn", 0.9834, 0.2896, 0.7043], ["Sn", 0.6403, 0.3603, 0.8796]]}, "definitions": "The barrier for holes is the channel's valence edge less the insulator's, and that for electrons is the insulator's conduction edge less the channel's. By our own rule, the glass's valence edge passes over one filled level for every 20 anions, which in oxides usually puts it 0.2 to 0.7 eV under the highest, and with nitrogen can put it further. Its conduction edge passes over up to as many empty levels that are spread over fewer than ten atoms.", "run_times": ["r²SCAN and HSE06 on the channel's crystal (8 atoms): 8 s on 16 vCPUs (Intel Xeon).", "melt, quench and vibrations of the glass with PET-MAD, 6 runs (105 atoms): 1,659 to 2,196 s each on 4 vCPUs (AMD EPYC).", "r²SCAN relaxation of the glass in the DFT code, 6 runs (105 atoms): 96 to 334 s each on 16 vCPUs (AMD EPYC, Intel Xeon).", "levels of the glass in the DFT code, once with HSE06 and twice with dielectric-dependent PBE0, 6 runs (105 atoms): 301 to 720 s each on 16 vCPUs (AMD EPYC, Intel Xeon).", "melt and quench of the insulator on the channel with PET-MAD, 10 runs (285 atoms): 817 to 1,565 s each on 16 vCPUs (AMD EPYC, Intel Xeon).", "r²SCAN relaxation of the stack in the DFT code, 10 runs (381 atoms): 225 to 1,182 s each on 16 vCPUs (Intel Xeon)."]}